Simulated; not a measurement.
{"formula": "La4Y3ScSe8", "space_group": "R-3m", "property": "Bader charges", "method": {"name": "r²SCAN+rVV10, with Bader's analysis of the density", "program": "our DFT code", "known_error": "In our tests on over 100 crystals, our DFT code's and VASP's mean charges of an element differed by 0.01 e in the median, and by about 0.3 e at most, in perchlorates, where our DFT code's match a calculation with all the electrons."}, "notes": ["A Bader charge is not an oxidation state: in a salt it's usually smaller, and in an alloy it also counts how the atoms share the space.", "Our own script averages the atoms' charges, and gives any maximum of the density on a bond between two like atoms of a non-metal or metalloid to those atoms.", "Electrons between the atoms, as in an electride, count as an atom's unless the density has a maximum there."], "structure": {"cell": {"a": 8.214, "c": 20.808}, "sites": [["La", "3a", 0, 0, 0], ["La", "9e", 0.5, 0, 0], ["Y", "9d", 0.5, 0, 0.5], ["Sc", "3b", 0, 0, 0.5], ["Se", "6c", 0, 0, 0.2433], ["Se", "18h", 0.1629, 0.8371, 0.575]], "relaxed_in": "r²SCAN+rVV10", "starting_structure": "a calculated one from the Alexandria database"}, "values": {"mean_charges_e": {"La": 1.44, "Y": 1.75, "Sc": 1.62, "Se": -1.58}, "mean_basin_volumes_Å3": {"La": 23.7, "Y": 15.8, "Sc": 12.2, "Se": 31.4}}, "ground_state": {"method": "r²SCAN+rVV10", "program": "our DFT code", "energy_above_hull_meV_per_atom": 15, "magnetic_order": "none"}, "run_times": {"this_property": ["Our DFT code, r²SCAN+rVV10 single point with Bader charges (16 atoms, 8×8×8 k-mesh): 34 s on 16 vCPUs (Intel Xeon)."]}}